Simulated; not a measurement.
{"formula": "C11H12N4O8Zn2", "space_group": "P-1", "property": "refractive index and optical absorption", "method": {"name": "r²SCAN+rVV10 by independent particles, moved to HSE06's gap, without excitons, local fields, phonons or spin–orbit coupling", "program": "dft", "known_error": "In our tests on 54 crystals with direct gaps over 1.2 eV, it missed the refractive index measured below the gap by 3% on average, while Abbe numbers were about a quarter too high, and absorption near the edge was often only half the measured."}, "notes": ["Local fields, which are strong in a molecule or a molecular ion, would lower the index most along its bonds, and can halve the birefringence, though they hardly changed a carbonate's.", "The onsets share the error of HSE06's gap. In our tests on 150 semiconductors to which it gave 1 to 4 eV, HSE06 missed the measured gap by 0.3 eV on average, and was up to about 1 eV too narrow in ionic ones.", "Coordinates of k are in the reciprocal axes of the conventional cell.", "The remaining notes are on the crystal's structure and ground state.", "The gap in r²SCAN+rVV10 is typically 20 to 30% too narrow, by our tests."], "caution": "The crystal's structure or ground state is in some doubt; see the notes after the results.", "structure": {"cell": {"a": 7.558, "b": 8.7, "c": 11.013, "alpha": 80.48, "beta": 83.75, "gamma": 74.58}, "sites": [["Zn", "2i", 0.02, 0.2987, 0.3075], ["Zn", "2i", 0.1127, 0.0269, 0.6015], ["C", "2i", 0.0059, 0.9244, 0.9923], ["C", "2i", -0.004, 0.6212, 0.3669], ["C", "2i", 0.0391, 0.8727, 0.8685], ["C", "2i", 0.2209, 0.71, 0.2758], ["C", "2i", 0.2481, 0.5508, 0.2583], ["C", "2i", 0.3468, 0.2188, 0.8852], ["C", "2i", 0.3387, 0.6817, 0.5634], ["C", "2i", 0.3578, 0.7932, 0.2311], ["C", "2i", 0.4669, 0.4564, 0.8569], ["C", "2i", 0.4258, 0.2963, 0.1911], ["C", "2i", 0.4892, 0.5792, 0.494], ["O", "2i", 0.0364, 0.2373, 0.1443], ["O", "2i", 0.1331, 0.9409, 0.7866], ["O", "2i", 0.0971, 0.0926, 0.4129], ["O", "2i", 0.232, 0.6115, 0.634], ["O", "2i", 0.3283, 0.8305, 0.5468], ["O", "2i", 0.3332, 0.5239, 0.9177], ["O", "2i", 0.3568, 0.114, 0.6033], ["O", "2i", 0.359, 0.9311, 0.2482], ["N", "2i", 0.0573, 0.7527, 0.3473], ["N", "2i", 0.1062, 0.4933, 0.3153], ["N", "2i", 0.4004, 0.4666, 0.1986], ["N", "2i", 0.4945, 0.296, 0.8366], ["H", "2i", 0.0185, 0.1635, 0.93], ["H", "2i", 0.1322, 0.386, 0.5825], ["H", "2i", 0.2004, 0.0268, 0.3674], ["H", "2i", 0.255, 0.2934, 0.9473], ["H", "2i", 0.27, 0.2075, 0.8101], ["H", "2i", 0.3262, 0.2799, 0.1333], ["H", "2i", 0.4041, 0.0988, 0.9334], ["H", "2i", 0.4302, 0.0759, 0.6751], ["H", "2i", 0.4195, 0.3632, 0.5686], ["H", "2i", 0.4508, 0.1216, 0.5357], ["H", "2i", 0.4351, 0.7502, 0.8468], ["H", "2i", 0.4095, 0.2318, 0.2839]], "relaxed_in": "r²SCAN+rVV10", "starting_structure": "a measured one from the Crystallography Open Database"}, "values": {"refractive_index_at_long_wavelengths": 1.75, "electronic_permittivity": 3.05, "refractive_index_at_589_nm": 1.79, "refractive_index_at_589_nm_by_polarisation": {"at 37° from c": 1.57, "at 46° from a": 1.85, "at 10° from b": 1.94}, "birefringence_at_long_wavelengths": 0.332, "birefringence_at_589_nm": 0.368, "abbe_number": 22, "onset_of_direct_absorption_at_1_per_μm_eV": 3.24, "onset_above_band_gap_eV": 0.01, "onset_of_direct_absorption_at_10_per_μm_eV": 4.43, "direct_absorption_at_589_nm_per_μm": 0, "efficiency_of_an_ideal_solar_cell_0.5_μm_thick_by_direct_absorption_percent": 1.3}, "ground_state": {"method": "r²SCAN+rVV10", "program": "dft", "energy_above_hull_meV_per_atom": 159, "magnetic_order": "none"}, "notes_on_the_results": {"notes": ["Every transition is moved up by 0.86 eV, which makes the least direct gap 3.24 eV, as in HSE06. That is also its band gap, to within 0.02 eV.", "The transition across r²SCAN+rVV10's least direct gap, at the zone-boundary point k = (0, 0, 0.5), is weak: its Kane energy 2|p|²/m is 0.08 eV, as a mean over polarisations. The first transition at that point whose mean Kane energy is 1 eV or more lies 1.18 eV higher.", "Some polarisation reaches 1 per μm at 3.24 eV, and each has done so by 4.12 eV. But they don't all reach it at once until 4.61 eV.", "Up to 10 eV, the mean ε₂, smoothed by 0.1 eV, has peaks of 2.2 at 4.6 eV, 3.6 at 5.9 eV, 1.7 at 7.7 eV and 1.6 at 9.0 eV.", "The remaining notes are on the crystal's structure and ground state.", "Its volume ends 7% smaller than in the measured structure from which it began."]}, "run_times": {"this_property": ["HSE06 single point with band energies (74 atoms, 18 k-points, bands at 7 k-points): 44 s on 32 vCPUs (AMD EPYC).", "r²SCAN+rVV10 single point with independent-particle optics (74 atoms, 32 k-points, 319 bands, k·p interpolation between the k-points): 72 s on 16 vCPUs (AMD EPYC).", "r²SCAN+rVV10 single point with independent-particle optics (74 atoms, 32 k-points, 1 k-point for the optics, 94 empty bands): 54 s on 16 vCPUs (AMD EPYC).", "Together these used 57 vCPU-minutes."]}}